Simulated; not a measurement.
{"formula": "TiFe4Sn", "space_group": "F-43m", "property": "band gap", "method": {"name": "HSE06, without phonons or spin–orbit coupling", "program": "dft", "known_error": "In our tests HSE06 closed several narrow gaps, of up to 0.3 eV, and an optical one of 0.75 eV. A zero can also be false where the real crystal has a lower symmetry."}, "notes": ["The remaining notes are on the crystal's structure and ground state.", "r²SCAN puts the magnetic metals Cr, Fe and Co too low in energy beside many of their compounds, so one that has been made can seem unstable, most of all where that element is among its competing phases.", "r²SCAN can give a metal moments that are too large, or that the real one lacks, and can choose the wrong order."], "structure": {"cell": {"a": 6.923}, "sites": [["Ti", "4a", 0, 0, 0], ["Fe", "16e", 0.6251, 0.6251, 0.6251], ["Sn", "4c", 0.25, 0.25, 0.25]], "relaxed_in": "r²SCAN", "starting_structure": "a calculated one from the Alexandria database"}, "values": {"band_gap_eV": 0.0}, "ground_state": {"method": "r²SCAN", "program": "dft", "energy_above_hull_meV_per_atom": 6, "band_gap_eV": 0.0, "band_gap_with_spin_orbit_eV": 0.0, "magnetic_order": "ferrimagnetic"}, "notes_on_the_results": {"notes": ["Neither spin has a gap at the Fermi level in HSE06."]}, "run_times": {"this_property": ["HSE06 single point with band energies (6 atoms, 6×6×6 k-mesh, bands at 7 k-points, spin-polarised): 40 s on 16 vCPUs (AMD EPYC).", "HSE06 single point (6 atoms, 6×6×6 k-mesh, spin-polarised): 28 s on 16 vCPUs (AMD EPYC).", "Together these used 18 vCPU-minutes."]}}